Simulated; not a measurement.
{"formula": "CsMnI3", "space_group": "P6_3/mmc", "property": "magnetocrystalline anisotropy and orbital moments", "method": {"name": "r²SCAN with spin–orbit coupling, in the projected form, by second variation, without the spins' canting", "program": "dft", "known_error": "On insulators with first-row d³ or high-spin d⁵ ions in our tests, it missed the measured anisotropy by up to 0.35 meV per magnetic atom. On eight of those in the DFT code, second variation missed by up to 0.13 meV, which was half of that crystal's measured value, and gave the wrong sign for one with a tiny anisotropy. r²SCAN has no unique form for spins that can tilt. On 60 random magnets with small cells, in the DFT code but with older PAW data and coarser k-meshes, the spin–orbit part in its multicollinear form, which we trust less, differed from the projected form's by a median of 21%, and had the other sign for 6."}, "notes": ["These values belong to the calculated collinear order, which may well not be the real one, and another order would have others.", "Spin–orbit coupling is added to the collinear state by second variation. In r²SCAN the spin moments within atomic spheres are Mn ±4.53 μB. This calculation leaves out the U, so its moments and gap differ from the ground state's. Without spin–orbit coupling, and on a rough k-mesh, the gap is about 2.8 eV.", "None of the insulators with first-row d³ or high-spin d⁵ ions that we set against measurement had a measured anisotropy over 0.3 meV per magnetic atom. Where the calculated one was larger, PBE and r²SCAN have differed by as much as a factor of two or three.", "The anisotropy is for 0 K, and includes the dipolar energy. We haven't tested the orbital moments against measurements.", "The remaining notes are on the crystal's structure and ground state.", "In our tests on five chlorides and bromides, the gap in r²SCAN with a U was up to 1.5 eV too narrow.", "With spin–orbit coupling a gap in r²SCAN+U+rVV10 is usually too narrow, so it needn't be nearer the real one than the gap without.", "r²SCAN+U+rVV10 can choose the wrong magnetic order, or give one to a crystal that really has none."], "caution": "The crystal's structure or ground state is in some doubt; see the notes after the results.", "values": {"anisotropy_constant_MJ_per_m3": 0.2, "anisotropy_energy_meV_per_magnetic_atom": 0.25, "easy_axis": "c", "direction_is_clear_of_the_known_error": false, "orbital_moments_μB": {"spins along c": {"Mn": 0.028}, "spins along [120]": {"Mn": 0.028}}}, "structure": {"cell": {"a": 8.157, "c": 6.883}, "sites": [["Cs", "2c", "1/3", "2/3", 0.25], ["Mn", "2a", 0, 0, 0], ["I", "6h", 0.8341, 0.6682, 0.25]], "relaxed_in": "r²SCAN+U+rVV10 (U = 1.7 eV on Mn)", "starting_structure": "a measured one from the Crystallography Open Database"}, "ground_state": {"method": "r²SCAN+U+rVV10", "program": "dft", "energy_above_hull_meV_per_atom": 0, "magnetic_order": "antiferromagnetic"}, "notes_on_the_results": {"notes": ["In the calculated order, spins are opposed in all of the Mn–Mn pairs at 3.44 Å. The real crystal's pattern can be another.", "The easiest direction comes out as c. Spins along [120] cost 0.253 meV per magnetic atom more, and along a, the hardest, 0.254. The barrier between the first two is K = 0.205 MJ/m³. In our tests on insulators semilocal functionals have missed by as much as this K, so which direction is easiest is in some doubt. The order has less symmetry than the crystal, and this is for the domain whose spins are reversed by the shortest step along [110] and kept by that along a.", "In meV per magnetic atom, the energy along [120] less that along c is made of +0.329 from spin–orbit coupling in second variation and −0.076 from the dipolar fields between the atoms (without a sample's shape). Half the change in each element's spin–orbit energy is Cs −0.003, Mn −0.039, I +0.344. That splits what two elements cause together equally between them, and would add up to the first part if second order were exact.", "Orbital moments are means over a site's atoms, projected on orthogonalised (Löwdin) atomic orbitals, in second variation, and positive where parallel to the atom's spin.", "The dipolar part is summed over the spin density of the run without spin–orbit coupling. It leaves out each atom's field on itself, taking an atom to be all the points that lie nearest to it.", "In its projected form, r²SCAN sees the spin density only along the direction that is being tested, so a tilt of the spins away from that direction has no exchange field. Symmetry lets the spins cant when they lie along some of these directions. The projected form leaves out the energy of that canting, which can exceed the whole anisotropy, and reverse its sign. Second variation in the multicollinear form, which includes canting but can also give an ion a false anisotropy, above all one of spin ½, would make the whole energy along [120] less that along c +0.271 meV per magnetic atom, in place of +0.253.", "The finest k-mesh has 144 points, with a smearing of 0.05 eV. The directions are compared by their free energies at that smearing. The PAW data and the cutoff, of 528 eV, are the defaults of the DFT code.", "The remaining notes are on the crystal's structure and ground state.", "The ground state's band edges weren't searched for again with spin–orbit coupling, so its gap with that may be too wide."]}, "run_times": {"this_property": ["r²SCAN single point (20 atoms, 18 k-points, spin-polarised): 16 s on 8 vCPUs (Intel Xeon).", "NumPy and SciPy, dipolar sum over the spin density: 12 s on 8 vCPUs (Intel Xeon).", "r²SCAN single point with force-theorem magnetic anisotropy, continued from the converged state, 3 runs (20 atoms, 18 k-points, spin-polarised): from 62 s to 4.7 min (144-point k-mesh for the non-self-consistent bands) on 8 vCPUs (Intel Xeon), summing to 8.7 min.", "Together these used 73 vCPU-minutes."]}}